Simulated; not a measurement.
{"formula": "MgFeTi4O10", "space_group": "Amm2", "property": "magnetic ordering temperature, exchange couplings and magnons", "method": {"name": "r²SCAN+U (U = 2.5 eV on Fe and 1.4 eV on Ti) fit to collinear orders' energies, with a classical Monte Carlo", "program": "The DFT code and UppASD 6.0.2", "known_error": "On oxides and fluorides with a U it was mostly too low, and came within a quarter of the measured ordering temperature for 7 of 9 in our first test but only 1 of 11 in a second, where it gave 0.1 to 2 times the measured one, and it was far too high for a ferromagnetic iodide."}, "notes": ["These values belong to the calculated collinear order, which may well not be the real one, and another order would have others.", "The couplings are from the energies of collinear orders, with the relaxed crystal held. 10 runs were made, in cells of up to 32 atoms. The k-meshes have 24 to 36 points.", "The model leaves out anisotropy, which can hold a collinear order against a small gain.", "The Curie–Weiss temperature is much rougher than an ordering temperature, and can have the wrong sign where couplings compete.", "A coupling's neighbours are the number of such pairs that an atom of its first site has, on average.", "With the same couplings, quantum spins S would have mean-field and Curie–Weiss temperatures (S + 1)/S times as large as these classical ones.", "With a U the couplings and magnons may still be too strong. Classical spins order too low, which can hide that in the temperature.", "The remaining notes are on the crystal's structure and ground state.", "In our tests on oxides, the gap in r²SCAN with a U missed measured ones by 0.5 eV on average, and was about as often too wide as too narrow.", "r²SCAN+U can choose the wrong magnetic order, or give one to a crystal that really has none."], "caution": "Some of these results are doubtful; see the notes after them.", "values": {"neel_temperature_K": null, "mean_field_temperature_K": 51, "curie_weiss_temperature_K": -42, "model_keeps_the_order": false, "magnon_bandwidth_meV": null, "mean_spins_with_what_they_induce_μB": {"Fe": 4.0}, "chief_couplings": [{"pair": "Fe–Fe", "distance_Å": 3.74, "neighbours": 2, "spins": "opposed", "J_meV": -6.58}, {"pair": "Fe–Fe", "distance_Å": 5.24, "neighbours": 4, "spins": "half opposed", "J_meV": 0.59}, {"pair": "Fe–Fe", "distance_Å": 10.08, "neighbours": 2, "spins": "opposed", "J_meV": 0.0}]}, "structure": {"cell": {"a": 10.076, "b": 3.738, "c": 9.78}, "sites": [["Mg", "2a", 0, 0, 0], ["Fe", "2b", 0.5, 0, 0.3873], ["Ti", "4c", 0.1814, 0, 0.3276], ["Ti", "4c", 0.3149, 0, 0.0607], ["O", "2a", 0, 0, 0.4122], ["O", "2b", 0.5, 0, 0.9891], ["O", "4c", 0.1363, 0, 0.1487], ["O", "4c", 0.1868, 0, 0.8817], ["O", "4c", 0.3074, 0, 0.5085], ["O", "4c", 0.3605, 0, 0.241]], "relaxed_in": "r²SCAN+U (U = 2.5 eV on Fe and 1.4 eV on Ti)", "starting_structure": "a calculated one from the Materials Project"}, "ground_state": {"method": "r²SCAN+U", "program": "dft", "energy_above_hull_meV_per_atom": 1, "magnetic_order": "antiferromagnetic"}, "notes_on_the_results": {"notes": ["They are fitted to E = −Σ J e·e over pairs of unit vectors, so a positive J favours parallel spins. There are 3 couplings, out to 10.1 Å, which take in those of longer bonds. The fit has no separate term for 2 bonds within that reach. The fit misses the energies by 0.00 meV per spin, where those energies span 14 meV per spin.", "All of one atom's couplings add up to: Fe +13.2 meV. In such a sum each counts as positive where it favours this order. In the model, parallel spins lie 12 meV per spin above this order, with the structure held.", "Cooled in UppASD, the model ends in a spiral or canted state, 0.02 meV per spin below this order. That gain is 0.2% of the cooled state's energy. In that state the Fe–Fe pairs at 5.24 Å that are opposed in this order have a mean cosine of −0.30, and the Fe–Fe pairs at 5.24 Å that are parallel in this order have a mean cosine of +0.42.", "In a classical Monte Carlo (UppASD) the cooled state orders at 3.4 K, against 51 K in mean field. Since that state isn't the collinear order that was calculated, only the mean-field figure, which is nearly the same for both, is given as a value. In two directions or three the order has next to no stiffness against a slow twist, since its couplings are weak there, or cancel. The Monte Carlo's figure then rests on what little holds the order together, and on the shape of the sample that was simulated, so it isn't given as a value. Whether and where the real crystal orders would also depend on quantum fluctuations and on the anisotropy, which is left out."]}, "run_times": {"this_property": ["r²SCAN+U single point, 4 runs (32 atoms, 36 k-points, spin-polarised): 24 to 47 s each on 16 vCPUs, summing to 2.0 min.", "r²SCAN+U single point, 6 runs (32 atoms, 24 k-points, spin-polarised): 34 to 45 s each on 4 vCPUs (AMD EPYC), summing to 4.1 min.", "UppASD, classical Heisenberg Monte Carlo temperature scan with the model's ground state and spin waves (2 spins and 8 couplings per cell, supercells of some thousands of spins): 14 s on 16 vCPUs (Intel Xeon).", "Together these used 53 vCPU-minutes."]}}